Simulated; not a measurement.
{"formula": "GdVO4", "space_group": "I4_1/amd", "property": "core-level binding energy in X-ray photoemission", "of": {"line": "V 2p3/2"}, "method": {"name": "HSE06 without the valence electrons' spin–orbit coupling, with a core electron taken out of one atom in a supercell of 48 atoms, and the valence electrons relaxed (ΔSCF)", "program": "dft", "known_error": "In our tests without moments, this calculation in HSE06 put 15 measured lines of elements past Ti too low by 0.4 to 2.8 eV, so only differences between one element's crystals should be set against measurements."}, "notes": ["The spins were started in the crystal's antiferromagnetic order.", "Counted from the valence band's top, an energy tells as much of that top as of the atom's charge, and a spectrum that is counted from the Fermi level would lie higher.", "The energies are the calculation's own, with no measured line to set their scale. In the supercell, the DFT code's search for a lower state of the electrons was off. Satellites, vibrations and surfaces are left out.", "The remaining notes are on the crystal's structure and ground state.", "In a wide-gap oxide of Ti, V, Nb, Ta, Mo or W, the gap in r²SCAN is typically 0 to 15% below the measured edge of absorption, by our tests.", "r²SCAN can choose the wrong magnetic order, or give one to a crystal that really has none."], "structure": {"origin_choice": 2, "cell": {"a": 7.215, "c": 6.34}, "sites": [["Gd", "4a", 0, 0.75, 0.125], ["V", "4b", 0, 0.25, 0.375], ["O", "16h", 0, 0.0677, 0.2032]], "relaxed_in": "r²SCAN", "starting_structure": "a measured one from the Crystallography Open Database"}, "values": {"binding_energy_from_the_valence_band_top_eV": 513.87, "counted_from": "the valence band's top"}, "ground_state": {"method": "r²SCAN", "program": "dft", "energy_above_hull_meV_per_atom": 0, "magnetic_order": "antiferromagnetic"}, "notes_on_the_results": {"notes": ["The same calculation in plain r²SCAN gives 516.95 eV. Part of that difference is the core's own, and alike in all of the element's crystals.", "The hole leaves the supercell charged. The DFT code adds 0.54 eV for its periodic images, with the electrons' permittivity of 4.1 to 5.1 that it gives in PBEsol+U."]}, "run_times": {"this_property": ["HSE06 single point (12 atoms, 32 k-points, spin-polarised): 56 s on 16 vCPUs (AMD EPYC).", "PBEsol+U DFPT permittivity and Born charges with their ground state (12 atoms, 4×4×4 k-mesh, spin-polarised): 29 s on 16 vCPUs (AMD EPYC).", "pydefect, image-charge correction: 2 s on 4 vCPUs (AMD EPYC).", "HSE06 ΔSCF core-level binding energy from a ground state and a core-hole run (48 atoms, 2×2×2 k-mesh, spin-polarised): 12 min on 16 vCPUs (AMD EPYC).", "r²SCAN single point (12 atoms, 32 k-points, spin-polarised): 24 s on 4 vCPUs (Intel Xeon).", "r²SCAN ΔSCF core-level binding energy from a ground state and a core-hole run (48 atoms, 2×2×2 k-mesh, spin-polarised): 32 s on 16 vCPUs (AMD EPYC).", "Together these used 3.6 vCPU-hours."]}}